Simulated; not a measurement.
{"property": "capture of carriers at a defect's level", "host": "monoclinic HfO₂", "formula": "HfO2", "space_group": "P2_1/c", "defect": "Al on a site of Hf next to La on a site of Hf", "symbol": "Al_Hf–La_Hf", "level": "(-1/-2)", "series": ["Capture at the levels of Al_Hf–La_Hf in monoclinic HfO₂", "Capture at the (-1/-2) level of Al_Hf in monoclinic HfO₂, alone and with a neighbouring defect", "Capture at the (-1/-2) level of La_Hf in monoclinic HfO₂, alone and with a neighbouring defect"], "method": "Every value is calculated by DFT, and not measured, in our plane-wave PAW DFT code. Each is under its method's name: the screened hybrid HSE06; DD-r²SCAN, which is r²SCAN with a share of 1/ε∞ = 0.22 of unscreened exact exchange; the middle-range hybrid HISS; or plain r²SCAN, whose gap is too narrow. The cell has 144 sites, on r²SCAN's lattice, with one mean-value k-point and smooth cutoffs centred on 510 eV (HSE06 and HISS) and 540 eV (DD-r²SCAN and r²SCAN). Each charge's start came from a search of many sites, shapes and spins in r²SCAN and HSE06, on an earlier build. HSE06 relaxed those starts. To find two states that a downhill path joins, one charge's structure is then given the other charge and relaxed. Each method relaxed both states at those spins, and followed each along the line through the minima, with closed shells kept unpolarised. Lower electronic states were searched for at both minima's structures, and not at the other points. The points take a looser SCF tolerance than the default, which moved a test's energy by under 0.2 meV. Where the carrier leaves its orbital on the defect, the difference of the two curves is extended as a straight line. Levels have Kumagai and Oba's correction (Phys. Rev. B 89, 195205), and count from that method's own band edges. The ions beyond the cell are added, as a second vibration that a point charge displaces, to the relaxation energies, Huang–Rhys factors, light, barriers and cross-sections. Cross-sections follow Alkauskas, Yan and Van de Walle (Phys. Rev. B 90, 075202), on each method's anharmonic curves. All take HSE06's electron–phonon coupling with the bands within 26 meV of the edge, uncorrected for the cell's charge, and a point charge's Sommerfeld factor at HSE06's harmonic mean mass. That analysis is by our own code. There is no spin–orbit coupling, dispersion term, vibrational entropy or narrowing of the gap by vibrations.", "lab_check": {"result": "This kind missed most of the marks that were set before it was compared with measurements. Only its levels passed. The figures are HSE06's, mostly for Si, Ge and GaN, and no gate oxide or silicon nitride was checked.", "levels": "Passed in HSE06 and DD-r²SCAN, and missed in the other two. 55 of 57 were found, and missed by 0.13 eV on average (10% of the gap), and by up to 0.67. DD-r²SCAN's missed by 0.13, HISS's by 0.18 and r²SCAN's by 0.28. Differences within a host missed by 0.14 eV, which is 90% of their mean size, though those over 0.2 eV had the right sign in 93% of pairs. The only three in oxides (Ga₂O₃ and ZnO) were all about 0.4 eV too shallow (34 to 71% of their depth). HSE06's gaps of GaN and AlN are 8% too narrow, and the other hybrids' 5 to 16% too wide. Oxides' gaps may be further off.", "relaxation_energies": "Missed. 20 were too large by 0.17 eV on average (53% of the measured mean), as an offset and not a factor, and the other hybrids' were larger still. In GaN about 0.07 eV of that comes from how the measured ones are defined. Changes within a host were good to 28%, and those over 0.1 eV had the right sign in 96% of pairs. Ten phonon energies were 37% too low, largely as they leave out the ions beyond the cell.", "light": "Missed. All 16 energies were too low, by 0.45 eV on average (17%; DD-r²SCAN's missed by 12% and HISS's by 11%) and by up to 1.3 in ZnO, though changes over 0.2 eV within a host all had the right sign. Ten widths in GaN were within 11% on average, but their order was unreliable.", "cross_sections": "Missed badly. 30 of 44 got a value. The 16 that release under three times their relaxation energy were off by a median factor of 10, and by up to 10⁵. The other 14 were off by a median factor of about 6,000, and by up to 10¹⁰ or more, nearly all too low, as were all 7 at attractive centres.", "barriers": "Missed. The cross-sections' own had a value for only 11, which missed by 0.02 eV on average, or as much as their size. Of the 16 classical barriers on the curves, 8 were under 0.1 eV, and the rest were 0.12 to 2.3 eV. So a high barrier or a small cross-section here doesn't show that the real capture is slow."}, "known_error": "A random sample, of 69 levels of 25 defects, was repeated in HSE06 in a cell about twice as large, at one k-point. In gaps over 2 eV the levels moved by 0.3% of the gap on average, the relaxation energies by 1.5% of their mean and the barriers by 5% of theirs. In narrower gaps those were 1.3%, 7% and 27%, the last mostly in a few cases. Cross-sections typically moved under twofold, but at worst by over 10⁵ (in Ge). By the later, fuller set of those repeats, about one in nine distances between the minima, and one in seven Huang–Rhys factors, moved by 10% or more. Searching 26 crossings in all coordinates changed their barriers by about 20% of their mean, and lowered 5 by over 0.1 eV. In a small cell, VASP's HSE06 repeated 172 sums of the two relaxation energies to 0.3% of their mean in the wider gaps, and to 0.5% in the narrower. In one more it ended in another electronic state, and was 55% higher. A barrier that rests on an extended curve is rough. Searching 61 defects again, with three times the random moves, found a lower state at 7 of their 183 stable charges (4%).", "definitions": "Q is the mass-weighted distance along the straight line from the higher charge's minimum (x = 0) to the lower's (x = 1). A charge's relaxation energy is its energy at the other's structure above its own minimum. Its phonon energy is from the cell's curvature along Q about that minimum, and its Huang–Rhys factor counts the phonons in its relaxation. A barrier on the curves is the least classical energy at which the two states meet, with the carrier at its band's edge. Tunnelling or a crossing off the line can make a real activation energy far lower, and a repulsive centre's field adds to it. Marcus's is (released − λ)²/4λ, for the mean relaxation energy λ, where the two are within twofold. A capture is inverted if it releases more than the final charge's relaxation energy. Light's energies are vertical ones, between the level and that band's edge. They're given where they lie in the gap and both charges keep the carrier on the defect, and don't show that it glows. A width is at half height, for a Gaussian. It takes one vibration along the line for all those in the cell, and so is narrower than they would give wherever soft and stiff ones both take part. A cross-section is for direct capture by many phonons alone, into one final structure, and is the coefficient over √(3kT/m), with the density-of-states mass. It leaves out capture through excited or hydrogen-like states, other vibrations, Auger capture and light, so a real one can be far larger. The carrier is taken to be in its band, though many oxides trap holes by themselves. A host's atom between the sites, with an empty site beside it, has sometimes just swung aside by about 1 Å, with its bonds whole. A small v is a vacancy.", "notes_with_values_in_HSE06_unless_they_name_another_method": ["In this host HSE06 traps a hole with no defect, about 0.11 eV from its band's edge. So a defect binds one only by as much as its level is deeper than that.", "Some of these results are doubtful; see the notes after them."], "band_gap_eV": {"HSE06": 5.72, "DD-r²SCAN": 6.58, "HISS": 6.58, "r²SCAN": 4.59}, "level_above_valence_band_eV": {"HSE06": 1.58, "DD-r²SCAN": 2.04, "HISS": 2.03, "r²SCAN": 0.95}, "distance_between_the_minima_u½Å": {"HSE06": 3.04, "DD-r²SCAN": 3.07, "HISS": 3.07, "r²SCAN": 2.91}, "longest_move_of_an_atom_Å": {"HSE06": 0.24, "DD-r²SCAN": 0.25, "HISS": 0.25, "r²SCAN": 0.22}, "part_of_each_relaxation_energy_from_ions_beyond_the_cell_eV": 0.28, "states": [{"charge": -1, "net_spin_μB": 1, "structure_in_HSE06": "One Al lies 0.34 Å from a 7-fold site of Hf, with 6 O at 1.85 to 2.21 Å. One La lies 0.35 Å from a 7-fold site of Hf, with 8 O at 2.23 to 3.26 Å. Those two atoms are 3.73 Å apart.", "relaxation_is_a_rough_one_from_an_extended_curve_in": "r²SCAN", "relaxation_energy_eV": {"HSE06": 1.21, "DD-r²SCAN": 1.3, "HISS": 1.41, "r²SCAN": 0.94}, "phonon_energy_meV": {"HSE06": 32, "DD-r²SCAN": 33, "HISS": 35, "r²SCAN": 29}, "Huang_Rhys_factor": {"HSE06": 32.0, "DD-r²SCAN": 34.0, "HISS": 36.0, "r²SCAN": 26.0}}, {"charge": -2, "net_spin_μB": 0, "structure_in_HSE06": "One Al lies on a 7-fold site of Hf, with 6 O at 1.83 to 2.17 Å. One La lies 0.31 Å from a 7-fold site of Hf, with 7 O at 2.25 to 2.54 Å. Those two atoms are 3.68 Å apart.", "relaxation_energy_eV": {"HSE06": 1.62, "DD-r²SCAN": 1.69, "HISS": 1.8, "r²SCAN": 1.39}, "phonon_energy_meV": {"HSE06": 34, "DD-r²SCAN": 34, "HISS": 35, "r²SCAN": 32}, "Huang_Rhys_factor": {"HSE06": 43.0, "DD-r²SCAN": 45.0, "HISS": 47.0, "r²SCAN": 38.0}}], "electron_capture": {"reaction": "Al_Hf–La_Hf(-1) + e⁻ → Al_Hf–La_Hf(-2)", "centre": "repulsive", "energy_released_eV": {"HSE06": 4.14, "DD-r²SCAN": 4.54, "HISS": 4.54, "r²SCAN": 3.64}, "Marcus's_barrier_eV": {"HSE06": 1.31, "DD-r²SCAN": 1.55, "HISS": 1.34, "r²SCAN": 1.31}, "emitted_light_eV": {"HSE06": 2.52, "DD-r²SCAN": 2.86, "HISS": 2.74, "r²SCAN": 2.25}, "its_width_at_0_K_eV": {"HSE06": 0.66, "DD-r²SCAN": 0.67, "HISS": 0.7, "r²SCAN": 0.61}, "absorbed_light_that_frees_the_carrier_eV": {"HSE06": 5.35, "DD-r²SCAN": 5.84, "HISS": 5.96}, "direct_multiphonon_cross_section_at_300_K_cm²": {"HSE06": "under 1e-24", "DD-r²SCAN": "under 1e-24", "HISS": "under 1e-24", "r²SCAN": "under 1e-24"}, "in_HSE06": {"coupling_eV_per_u½Å": 0.0083, "coupling_taken_at": "Al_Hf–La_Hf(-2)", "Sommerfeld_factor_at_300_K": 0.009}}, "hole_capture": {"reaction": "Al_Hf–La_Hf(-2) + h⁺ → Al_Hf–La_Hf(-1)", "centre": "attractive", "energy_released_eV": {"HSE06": 1.58, "DD-r²SCAN": 2.04, "HISS": 2.03, "r²SCAN": 0.95}, "barrier_rests_on_an_extended_curve_in": "HSE06, DD-r²SCAN, HISS and r²SCAN", "barrier_on_the_curves_eV": {"HSE06": 0.04, "HISS": 0.09, "r²SCAN": 0.0}, "Marcus's_barrier_eV": {"HSE06": 0.0, "DD-r²SCAN": 0.05, "HISS": 0.03, "r²SCAN": 0.01}, "emitted_light_eV": {"HSE06": 0.37, "DD-r²SCAN": 0.74, "HISS": 0.62}, "its_width_at_0_K_eV": {"DD-r²SCAN": 0.5}, "absorbed_light_that_frees_the_carrier_eV": {"HSE06": 3.2, "DD-r²SCAN": 3.72, "HISS": 3.84, "r²SCAN": 2.34}, "doubts_on_the_cross_section": "With the coupling at Al_Hf–La_Hf(-2) instead, HSE06 gives 6.3e-16 cm². A value over 1.4e-14 cm² passes what s-wave scattering allows at 300 K, so it only shows that the capture is very fast.", "direct_multiphonon_cross_section_at_300_K_cm²": {"HSE06": 1.9e-14, "DD-r²SCAN": 1.5e-15, "HISS": 4.8e-15, "r²SCAN": 5e-14}, "its_range_among_the_hybrids_in_decades": 1.1, "in_HSE06": {"coupling_eV_per_u½Å": 0.0067, "coupling_taken_at": "Al_Hf–La_Hf(-1)", "Sommerfeld_factor_at_300_K": 30.0, "coefficient_at_300_K_cm³_per_s": 1.2e-07, "cross_section_cm²": {"150 K": 3e-14, "450 K": 1.5e-14}, "its_activation_energy_near_300_K_eV": -0.02}}, "agreement_between_methods": {"the_level_lies": {"in the gap's lower half": "HSE06, DD-r²SCAN, HISS and r²SCAN"}, "the_lower_barrier_on_the_curves_is": {"the hole's": "HSE06, DD-r²SCAN, HISS and r²SCAN"}, "the_electron's_capture_is": {"inverted": "HSE06, DD-r²SCAN, HISS and r²SCAN"}, "the_hole's_capture_is": {"inverted": "HSE06, DD-r²SCAN, HISS and r²SCAN"}, "range_of_λ_among_the_hybrids_as_percent_of_its_mean": 13}, "atoms_in_HSE06": {"orbital_that_takes_the_carrier": "By Löwdin's projections at x = 0.5 and one k-point, which can make like atoms differ, it has 41% on O13 (mostly p) and 39% on O2 (mostly p), and 6% on the half of the atoms that is furthest from the defect.", "bonds_and_near_distances_that_change_most_Å_from_-1_to_-2": ["O2–O13 2.11 → 2.48", "O2–La1 2.466 → 2.298", "O3–Al1 1.921 → 2.020", "Hf2–O13 2.113 → 2.015", "Hf1–O14 2.088 → 2.183", "O4–La1 3.261 → 3.350", "Hf1–O2 2.133 → 2.057"], "columns": "atom | place at x = 0, in Å from the defect's middle | move to x = 1, in Å | moments at x = 0 and 1, in μB | Bader charges likewise", "nearest_atoms": ["Al1 | -1.29 -1.32 0.28 | 0.05 0.08 -0.05 | 0.01 0.00 | 2.59 2.59", "La1 | 1.29 1.32 -0.28 | 0.05 0.02 -0.01 | 0.03 0.00 | 2.20 2.18", "O1 | 0.36 -2.14 0.34 | 0.00 -0.04 0.03 | 0.01 0.00 | -1.47 -1.47", "O2 | -0.82 0.14 -0.79 | 0.24 0.02 0.03 | 0.45 0.00 | -1.18 -1.49", "O3 | -2.35 -2.58 1.26 | 0.00 0.00 -0.01 | 0.00 0.00 | -1.49 -1.47", "O4 | -0.54 -0.38 1.82 | -0.01 -0.03 0.05 | 0.01 0.00 | -1.45 -1.45", "O5 | -2.01 -2.39 -1.27 | 0.01 0.02 -0.01 | 0.00 0.00 | -1.48 -1.48", "O6 | -2.90 0.00 1.02 | 0.04 -0.01 -0.04 | 0.00 0.00 | -1.45 -1.46", "O7 | 0.35 3.23 0.38 | 0.01 0.02 0.01 | 0.00 0.00 | -1.35 -1.35", "O8 | 2.35 -0.10 1.18 | 0.01 -0.01 0.01 | 0.00 0.00 | -1.40 -1.40", "O9 | 0.69 2.17 -2.39 | -0.01 0.01 0.00 | 0.00 0.00 | -1.35 -1.36", "O10 | 2.73 -0.15 -1.60 | 0.03 -0.01 -0.01 | 0.00 0.00 | -1.40 -1.40", "O11 | 2.70 2.60 1.35 | 0.03 0.02 0.02 | 0.00 0.00 | -1.40 -1.40", "O12 | 3.13 2.65 -1.41 | 0.04 0.01 -0.01 | 0.00 0.00 | -1.40 -1.41", "O13 | -2.67 0.16 -1.79 | -0.13 0.02 -0.07 | 0.45 0.00 | -1.08 -1.36", "Hf1 | -0.98 1.08 -2.69 | -0.02 -0.08 0.11 | -0.01 0.00 | 2.74 2.74", "Hf2 | -3.13 -1.52 -2.98 | -0.02 0.06 0.01 | 0.01 0.00 | 2.76 2.75", "O14 | -1.61 2.58 -4.01 | -0.01 -0.02 0.03 | 0.00 0.00 | -1.41 -1.41", "O15 | -4.34 2.23 -2.23 | -0.07 0.05 0.00 | 0.01 0.00 | -1.35 -1.36"]}, "curves_in_HSE06": {"columns": "x | Q in u½Å | the cell's energy in eV above its own minimum, of Al_Hf–La_Hf(-1) | of Al_Hf–La_Hf(-2). Brackets mark a point that the curve leaves out, as one charge's electrons are changing their state there or before it, and a dash one that wasn't obtained.", "points": ["-1.31 | -3.99 | 2.630 | (7.709)", "-1.00 | -3.05 | 1.430 | 5.908", "-0.69 | -2.09 | 0.626 | 4.085", "-0.36 | -1.10 | 0.162 | 2.568", "0.00 | 0.00 | 0.000 | 1.336", "0.25 | 0.76 | 0.068 | 0.735", "0.50 | 1.52 | 0.260 | 0.321", "0.75 | 2.28 | 0.556 | 0.079", "1.00 | 3.04 | 0.930 | 0.000", "1.33 | 4.04 | (1.379) | 0.135", "1.70 | 5.17 | – | 0.595", "2.08 | 6.32 | – | 1.397", "2.48 | 7.53 | – | 2.599"]}, "host_crystal": {"primitive_cell_Å": ["5.1136 0.0000 -0.0068", "0.0000 5.1816 0.0000", "-0.8647 0.0000 5.2237"], "supercell_matrix": [[-1, 2, -1], [1, 2, 1], [2, -1, -1]], "nearest_image_Å": 12.4, "means_over_directions_in_r²SCAN": {"optical_permittivity": 4.55, "static_permittivity": 17.6, "mean_longitudinal_optical_phonon_meV": 83}, "masses_of_one_band_and_valley_in_HSE06": {"electron": {"density_of_states": 1.6, "harmonic_mean": 1.3}, "hole": {"density_of_states": 3.1, "harmonic_mean": 2.7}}}, "notes_on_the_results": {"notes_with_values_in_HSE06_unless_they_name_another_method": ["Al_Hf–La_Hf(-1) is never the lowest charge (a negative U), by at least 0.07 eV: 0 and -2 are equal at 1.65 eV from the valence band's edge."]}, "run_times": ["HSE06 relaxation and search for lower electronic states in our DFT code, 3 runs (144 atoms): 32 to 39 s each on one H100.", "HSE06 in our DFT code: both charges' relaxations, the points of both curves, and the searches for lower electronic states (144 atoms): 217 s on one H100.", "HSE06 relaxation of the perfect supercell, and band edges in the primitive cell, in our DFT code (144 atoms): 19 s on one H200.", "HSE06 electron–phonon couplings with the band edges in our DFT code (144 atoms): 166 s on one H100.", "DD-r²SCAN in our DFT code: both charges' relaxations, the points of both curves, and the searches for lower electronic states (144 atoms): 341 s on one H100.", "DD-r²SCAN relaxation of the perfect supercell, and band edges in the primitive cell, in our DFT code (144 atoms): 17 s on one H200.", "HISS in our DFT code: both charges' relaxations, the points of both curves, and the searches for lower electronic states (144 atoms): 322 s on one H100.", "HISS relaxation of the perfect supercell, and band edges in the primitive cell, in our DFT code (144 atoms): 49 s on one H200.", "r²SCAN in our DFT code: both charges' relaxations, the points of both curves, and the searches for lower electronic states (144 atoms): 1,197 s on 32 vCPUs (Intel Xeon 6975P-C).", "r²SCAN relaxation of the perfect supercell, and band edges in the primitive cell, in our DFT code (144 atoms): 20 s on 32 vCPUs (AMD EPYC)."]}